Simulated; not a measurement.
{"material": "amorphous SiO₂/largely crystalline HfO₂ with an oxide layer of 50% B and 50% Sc", "family": "dipole layers between amorphous silica and largely crystalline hafnia", "design": {"dopant": "B", "codopant": "Sc", "share": 50}, "added_cations_1e14_per_cm2": {"B": 3.63, "Sc": 3.63}, "method": "Learned potentials made this structure. NEP89 quenched the two films, and PET-MAD relaxed them, and then, with every mass set to 25 u, melted the middle of the stack at 5000 K, held it at 3200 K for 4.5 ps, cooled it to 1400 K in 9 ps and then to 100 K, and relaxed it. r²SCAN at 500 eV (PAW, Γ point, dipole correction) then relaxed it for up to 12 steps, towards 0.12 eV/Å. Atoms tagged 0 stayed where the potentials put them, and those tagged 2 moved as one body. The undoped stacks' and crystalline oxides' values were calculated beforehand in the DFT code, with the same PAW files. A threshold shift is the vacuum step of a blank, which is the same stack with a layer of HfO₂, less this stack's.", "check_against_measurements": "This method missed its check: for six elements, differences between mean shifts were 0.32 V off, where 0.25 was allowed and predicting no change gives 0.44. That supports a large change's direction, and not its size. The other quantities are unchecked. No measured shift was compared for B. Measured with Sc alone, in other stacks: −0.05 V for a whole film of its oxide, with fixed charge taken out (Adachi et al., ECS Transactions 11(4), 157, 2007).", "limits": "There is no silicon channel, gate metal or fixed charge, and the layer was put at the interface by hand. The potentials have no explicit long-range electrostatics. PET-MAD's energies favour large dipoles more than r²SCAN's do, so it probably exaggerates differences between layers. The slab's free faces can set its gap. The melt's height is fixed by an assumed volume for each oxide, which the added thickness mostly repeats.", "note": "This is one small glass. Its step scatters from glass to glass by 0.6 to 1.2 V, depending on the layer, so only the mean of many is a prediction. A state's shares are as the DFT code divides it among the atoms, and another division would give other shares.", "zero_of_the_shifts": "The blank only adds HfO₂ to HfO₂, which should shift nothing, yet its vacuum step lies 0.26 ± 0.05 V from that of the stack with no layer, for an unknown cause. So the zero of these shifts is unsure by about that much, and those from the blank were mostly more negative than the measured ones. This layer's mean shift is negative from the blank and positive from the stack with no layer, so the calculation doesn't show which way it moves a threshold.", "threshold_shift_of_all_cells_V": {"mean": -0.208, "standard_error": 0.075, "cells": 126, "mean_from_the_stack_with_no_layer": 0.061}, "r2SCAN": {"vacuum_step_hafnia_less_silica_eV": 0.2, "slab_gap_eV": 3.365, "highest_filled_state_shares": {"O": 0.95, "Si": 0.0, "Hf": 0.04, "Sc": 0.0, "B": 0.0}, "lowest_empty_state_shares": {"O": 0.56, "Si": 0.42, "Hf": 0.0, "Sc": 0.02, "B": 0.0}, "threshold_shift_V": -1.552, "largest_force_left_eV_per_angstrom": 0.129, "dopants": {"B": {"effective_coordination_number": 2.95, "oxygen_bond_angstrom": 1.364, "share_of_its_oxygens_on_Si": 0.27, "share_of_its_oxygens_on_Hf": 0.36}, "Sc": {"effective_coordination_number": 4.17, "oxygen_bond_angstrom": 2.03, "share_of_its_oxygens_on_Si": 0.24, "share_of_its_oxygens_on_Hf": 0.53}}, "Si_O_Si_bridges": 43, "oxygens_on_one_Si": 9, "O_O_bonds": 0}, "structure_from_the_learned_potentials": {"cell_angstrom": [10.5, 10.5, 28.0], "elements": "O O O O Si O O Si O Si O Si O O O O O Si Si O O Si Si Si O Si O O O Si O O O Si Si O O O Si O Si O O Si O Si O O Si O O O O O Si O O O O O O Si O Si Si O O O Si O O Si O O Hf O O O O O Hf O Hf Hf O O O Hf Hf O Hf Hf O O Hf Hf O O O O O O O O O Hf O O Hf Hf O O O O O O O Hf O O O Hf Hf Hf O Hf Hf O O O Hf O O O Hf O O O Hf O Hf O Hf O Sc Sc O B B O O O O O O O Sc B Sc O O B O O", "tags": "11101010110011101010101001111111010100000111000000000001100111001111000111221212221211212222211111112212122121221211212111211122221221122111212211111111111111111111", "positions_angstrom": [[1.296, 4.836, 11.219], [8.272, 7.129, 9.905], [9.712, 2.655, 11.699], [5.884, 2.443, 5.379], [0.592, 1.905, 11.413], [0.564, 1.267, 5.294], [7.924, 0.871, 12.241], [8.22, 1.629, 8.18], [7.245, 3.365, 11.753], [1.272, 4.299, 12.777], [4.979, 0.571, 7.145], [3.121, 4.092, 7.562], [5.849, 6.489, 12.359], [0.557, 9.166, 9.789], [1.33, 8.362, 12.133], [8.508, 2.124, 5.14], [9.295, 9.095, 12.034], [9.2, 8.319, 5.757], [1.61, 8.248, 8.914], [8.0, 7.351, 5.151], [5.415, 0.524, 9.846], [5.835, 0.018, 8.398], [4.883, 6.118, 11.176], [1.862, 1.843, 8.657], [3.276, 1.653, 5.511], [4.554, 7.918, 8.826], [8.238, 1.921, 9.746], [3.068, 4.883, 9.006], [10.395, 4.562, 13.523], [2.241, 5.66, 10.207], [5.364, 3.772, 13.596], [1.33, 6.732, 9.403], [7.012, 6.582, 7.428], [5.669, 3.496, 12.038], [3.934, 6.487, 6.049], [3.17, 8.659, 9.284], [9.583, 1.3, 7.376], [5.411, 6.386, 5.355], [4.66, 1.943, 6.329], [0.157, 7.94, 5.107], [6.974, 6.236, 5.826], [0.604, 0.366, 11.859], [3.201, 1.777, 9.585], [8.235, 2.17, 11.356], [1.915, 0.639, 7.565], [9.534, 1.0, 5.773], [1.792, 3.168, 7.694], [2.84, 7.321, 5.19], [8.152, 7.243, 8.388], [7.395, 0.229, 7.991], [2.162, 9.77, 5.304], [4.149, 7.168, 7.491], [7.429, 4.682, 5.508], [3.195, 5.057, 6.274], [1.643, 8.293, 5.687], [3.572, 1.096, 13.976], [5.306, 6.927, 9.825], [9.048, 9.944, 5.506], [7.467, 2.858, 7.421], [4.902, 2.131, 11.726], [3.397, 0.145, 11.681], [8.089, 9.918, 12.952], [4.41, 3.12, 7.418], [1.981, 0.748, 5.92], [4.194, 1.162, 10.693], [0.72, 1.915, 9.783], [5.747, 8.918, 8.411], [1.604, 2.664, 12.445], [7.337, 3.072, 5.813], [9.196, 7.953, 7.36], [1.437, 8.235, 7.284], [0.292, 9.347, 11.412], [2.302, 7.646, 17.371], [0.8, 8.168, 19.301], [2.326, 0.415, 22.465], [0.573, 6.814, 22.889], [5.758, 0.117, 16.106], [2.329, 9.662, 20.88], [5.725, 2.421, 17.574], [5.826, 9.669, 20.877], [9.325, 0.416, 22.463], [5.826, 7.142, 21.078], [2.254, 1.759, 18.372], [5.826, 0.419, 22.461], [8.536, 1.289, 17.029], [8.318, 9.998, 14.562], [5.826, 1.892, 21.071], [5.874, 6.839, 18.675], [7.577, 8.256, 21.361], [7.576, 4.374, 22.834], [5.826, 5.669, 22.466], [0.577, 3.002, 21.363], [4.077, 4.373, 22.837], [0.756, 2.975, 19.047], [7.631, 3.203, 17.333], [9.445, 5.551, 15.037], [4.792, 6.308, 16.767], [0.801, 0.378, 18.832], [4.29, 5.67, 19.271], [8.509, 6.63, 13.737], [0.576, 4.372, 22.834], [9.326, 7.137, 21.068], [3.809, 0.392, 19.052], [7.579, 6.816, 22.888], [3.963, 8.125, 19.249], [7.577, 3.006, 21.36], [2.326, 7.135, 21.074], [7.658, 7.513, 19.288], [4.075, 8.254, 21.364], [0.677, 4.252, 17.395], [7.576, 9.624, 22.836], [0.574, 9.621, 22.831], [0.397, 5.768, 18.702], [2.326, 1.885, 21.073], [4.371, 8.123, 15.396], [1.954, 2.683, 16.569], [4.074, 6.814, 22.893], [7.552, 9.952, 16.427], [9.327, 1.888, 21.073], [6.29, 8.071, 16.948], [2.658, 4.968, 17.527], [9.49, 7.397, 18.389], [4.075, 3.005, 21.362], [2.382, 6.396, 18.983], [5.032, 4.513, 10.974], [2.376, 9.369, 18.582], [2.326, 5.665, 22.466], [5.825, 4.42, 20.879], [4.075, 1.565, 22.889], [4.077, 9.623, 22.838], [4.627, 4.229, 17.82], [7.575, 1.566, 22.886], [9.324, 9.665, 20.878], [7.139, 10.341, 18.631], [5.689, 1.077, 19.044], [9.327, 4.414, 20.876], [0.576, 1.563, 22.892], [0.82, 5.576, 15.837], [9.154, 0.554, 18.857], [9.233, 9.331, 17.763], [9.326, 5.668, 22.46], [2.633, 0.012, 16.923], [0.577, 8.251, 21.36], [2.328, 4.414, 20.881], [2.642, 6.492, 15.73], [3.965, 10.1, 15.512], [2.511, 4.568, 13.804], [5.688, 3.794, 14.93], [1.98, 8.385, 13.338], [2.761, 9.518, 13.67], [3.283, 6.396, 11.214], [6.574, 4.939, 18.122], [3.859, 2.916, 19.186], [9.029, 6.764, 16.656], [4.524, 3.774, 15.725], [6.853, 8.985, 12.609], [7.646, 7.26, 12.138], [5.203, 7.533, 16.267], [2.973, 2.908, 14.74], [1.86, 7.438, 14.232], [6.92, 3.787, 15.454], [3.218, 0.155, 13.03], [9.331, 4.019, 16.602], [7.718, 2.348, 19.258]]}, "structure_after_r2SCAN": {"cell_angstrom": [10.5, 10.5, 28.0], "elements": "O O O O Si O O Si O Si O Si O O O O O Si Si O O Si Si Si O Si O O O Si O O O Si Si O O O Si O Si O O Si O Si O O Si O O O O O Si O O O O O O Si O Si Si O O O Si O O Si O O Hf O O O O O Hf O Hf Hf O O O Hf Hf O Hf Hf O O Hf Hf O O O O O O O O O Hf O O Hf Hf O O O O O O O Hf O O O Hf Hf Hf O Hf Hf O O O Hf O O O Hf O O O Hf O Hf O Hf O Sc Sc O B B O O O O O O O Sc B Sc O O B O O", "tags": "11101010110011101010101001111111010100000111000000000001100111001111000111221212221211212222211111112212122121221211212111211122221221122111212211111111111111111111", "positions_angstrom": [[1.464, 4.65, 11.065], [8.297, 7.071, 9.894], [9.759, 2.524, 11.771], [5.884, 2.443, 5.379], [0.638, 1.803, 11.427], [0.564, 1.267, 5.294], [7.834, 0.859, 12.178], [8.22, 1.629, 8.18], [7.3, 3.361, 11.523], [1.482, 4.209, 12.645], [4.979, 0.571, 7.145], [3.121, 4.092, 7.562], [5.832, 6.457, 12.347], [0.529, 9.168, 9.713], [1.278, 8.262, 12.011], [8.508, 2.124, 5.14], [9.245, 9.094, 11.867], [9.2, 8.319, 5.757], [1.605, 8.243, 8.902], [8.0, 7.351, 5.151], [5.483, 0.594, 9.829], [5.835, 0.018, 8.398], [4.905, 6.14, 11.13], [1.862, 1.843, 8.657], [3.276, 1.653, 5.511], [4.543, 7.942, 8.812], [8.375, 1.878, 9.725], [3.13, 4.93, 8.943], [10.576, 4.503, 13.274], [2.291, 5.653, 10.141], [5.552, 3.922, 13.364], [1.334, 6.721, 9.392], [7.012, 6.582, 7.428], [5.739, 3.556, 11.833], [3.934, 6.487, 6.049], [3.157, 8.667, 9.271], [9.583, 1.3, 7.376], [5.411, 6.386, 5.355], [4.66, 1.943, 6.329], [0.157, 7.94, 5.107], [6.974, 6.236, 5.826], [0.662, 0.27, 11.857], [3.23, 1.804, 9.527], [8.285, 2.127, 11.319], [1.915, 0.639, 7.565], [9.534, 1.0, 5.773], [1.792, 3.168, 7.694], [2.84, 7.321, 5.19], [8.152, 7.243, 8.388], [7.395, 0.229, 7.991], [2.162, 9.77, 5.304], [4.149, 7.168, 7.491], [7.429, 4.682, 5.508], [3.195, 5.057, 6.274], [1.643, 8.293, 5.687], [3.893, 0.824, 13.81], [5.335, 7.016, 9.833], [9.048, 9.944, 5.506], [7.467, 2.858, 7.421], [4.844, 2.234, 11.652], [3.466, 0.079, 11.525], [8.033, 9.866, 12.792], [4.41, 3.12, 7.418], [1.981, 0.748, 5.92], [4.221, 1.195, 10.633], [0.743, 1.86, 9.798], [5.728, 8.935, 8.378], [1.727, 2.534, 12.403], [7.337, 3.072, 5.813], [9.196, 7.953, 7.36], [1.437, 8.235, 7.284], [0.271, 9.296, 11.34], [2.638, 7.366, 16.948], [1.156, 7.86, 18.883], [2.666, 0.083, 22.028], [0.914, 6.482, 22.452], [5.962, -0.227, 16.475], [2.67, 9.33, 20.444], [6.079, 2.206, 17.273], [6.167, 9.337, 20.44], [9.665, 0.084, 22.026], [6.166, 6.81, 20.641], [2.535, 1.469, 17.984], [6.166, 0.087, 22.024], [8.831, 1.009, 16.671], [8.314, 9.844, 14.382], [6.166, 1.56, 20.634], [6.197, 6.528, 18.298], [7.917, 7.924, 20.924], [7.917, 4.041, 22.397], [6.166, 5.336, 22.029], [0.918, 2.669, 20.926], [4.418, 4.041, 22.4], [0.977, 2.639, 18.624], [7.959, 2.911, 16.969], [9.613, 5.418, 14.794], [5.073, 6.008, 16.316], [1.149, 0.063, 18.489], [4.587, 5.372, 18.878], [8.603, 6.502, 13.507], [0.916, 4.039, 22.397], [9.667, 6.805, 20.631], [4.067, 0.09, 18.683], [7.919, 6.484, 22.451], [4.302, 7.825, 18.811], [7.917, 2.674, 20.923], [2.666, 6.802, 20.638], [7.972, 7.271, 18.87], [4.415, 7.922, 20.928], [0.944, 3.993, 17.005], [7.917, 9.292, 22.399], [0.915, 9.289, 22.394], [0.7, 5.482, 18.328], [2.666, 1.552, 20.636], [4.755, 7.932, 15.027], [2.146, 2.396, 16.161], [4.414, 6.482, 22.456], [7.91, 9.577, 16.332], [9.668, 1.555, 20.636], [6.636, 7.717, 16.572], [2.945, 4.668, 17.108], [9.829, 7.16, 18.074], [4.416, 2.673, 20.926], [2.697, 6.104, 18.56], [5.13, 4.575, 10.759], [2.697, 9.071, 18.184], [2.666, 5.333, 22.029], [6.166, 4.088, 20.442], [4.416, 1.232, 22.452], [4.418, 9.291, 22.401], [4.939, 3.94, 17.467], [7.915, 1.234, 22.449], [9.664, 9.333, 20.441], [7.649, 10.071, 18.465], [5.961, 0.618, 18.472], [9.667, 4.082, 20.44], [0.916, 1.231, 22.455], [1.029, 5.41, 15.542], [9.547, 0.41, 18.554], [9.622, 9.094, 17.415], [9.666, 5.335, 22.023], [2.923, -0.229, 16.541], [0.917, 7.919, 20.923], [2.669, 4.081, 20.445], [2.925, 6.16, 15.34], [4.356, 9.851, 15.299], [2.753, 4.434, 13.628], [5.908, 3.626, 14.65], [2.119, 8.194, 13.099], [2.905, 9.312, 13.458], [3.304, 6.393, 11.164], [6.889, 4.699, 17.728], [4.108, 2.616, 18.745], [9.274, 6.66, 16.327], [4.757, 3.382, 15.422], [6.795, 8.957, 12.411], [7.632, 7.197, 12.035], [5.527, 7.235, 15.876], [3.157, 2.646, 14.444], [2.162, 7.132, 13.845], [7.154, 3.571, 15.117], [3.396, -0.058, 12.876], [9.594, 3.824, 16.217], [8.189, 2.166, 18.844]]}, "run_times": ["melt and quench of 2 cells with the learned potential PET-MAD, 64 runs (164 atoms): 2,344 to 6,112 s each on 4 vCPUs (AMD EPYC, Intel Xeon).", "r²SCAN relaxation, 128 runs (164 atoms): 100 to 1,274 s each on 16 vCPUs (AMD EPYC, Intel Xeon).", "HSE06 single point, 4 runs (164 atoms): 484 to 896 s each on 16 vCPUs (AMD EPYC, Intel Xeon)."]}